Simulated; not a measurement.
{"formula": "CaMn2C2", "space_group": "Fddd", "property": "electric field gradients and quadrupole couplings", "method": {"name": "r²SCAN", "program": "dft", "known_error": "In our tests on 74 crystals, none a known magnet or with a U, 83 quadrupole couplings lay typically 10% from the measured ones, but small ones can be far off, and in four salts with nearly degenerate d orbitals Fe's Mössbauer splittings were mostly 1.6 to 3 times too large."}, "notes": ["The gradients are for atoms at rest. Vzz is the tensor's principal value of largest size. A coupling is the size of eQVzz/h, for the isotope's tabulated quadrupole moment Q (Stone, IAEA, INDC(NDS)-0833, 2021).", "The gradients are those of the magnetic state, whose order, uneven filling of the orbitals or slight distortion can give a site a gradient or an asymmetry that the structure's symmetry forbids. Where it makes a site's atoms differ, the largest is given. An NQR line leaves out the hyperfine field of that order, which would split it.", "The remaining notes are on the crystal's structure and ground state.", "r²SCAN can give a metal moments that are too large, or that the real one lacks, and can choose the wrong order."], "caution": "Some of these results are doubtful; see the notes after them.", "values": {"sites": {"Ca": {"Vzz_1e21_V_per_m2": -1.94, "asymmetry": 0.58, "isotope": "43Ca", "quadrupole_coupling_size_MHz": 1.91, "highest_NQR_line_MHz": 0.395}, "Mn": {"Vzz_1e21_V_per_m2": 4.42, "asymmetry": 0.39, "Vzz_axis": "at 61° to its shortest bond (to C)", "isotope": "55Mn", "quadrupole_coupling_size_MHz": 35.3, "highest_NQR_line_MHz": 10.3}, "C": {"Vzz_1e21_V_per_m2": 1.51, "asymmetry": 0.91}}}, "structure": {"origin_choice": 2, "cell": {"a": 6.111, "b": 8.591, "c": 9.243}, "sites": [["Ca", "8a", 0.125, 0.125, 0.125], ["Mn", "16g", 0.125, 0.125, 0.4917], ["C", "16f", 0.125, 0.4376, 0.125]], "relaxed_in": "r²SCAN", "starting_structure": "a calculated one, made by putting other elements into a structure from the Materials Project or the Crystallography Open Database and relaxing it with the learned potential PET-OMat"}, "ground_state": {"method": "r²SCAN", "program": "dft", "energy_above_hull_meV_per_atom": 71, "magnetic_order": "antiferromagnetic"}, "notes_on_the_results": {"notes": ["By Löwdin's projections, Mn's d orbitals hold 5.70 electrons, and dxy + dx²−y² − (dxz + dyz)/2 − dz² is −0.10, with z along the axis of Vzz. These counts move charge from anions to cations, so they compare only between sites with like neighbours, and to about 0.03 electron. A positive imbalance makes Vzz more positive, but uneven p orbitals, which aren't counted, often outweigh it.", "At Ca and C, a coarser mesh of k-points may change the gradient by up to a quarter, or by 0.04 × 10²¹ V/m² where it is small.", "Where the asymmetry is near 1, Vzz's sign and axis say little."]}, "run_times": {"this_property": ["r²SCAN single point with electric field gradients, 2 runs (10 atoms, spin-polarised): 72 s (12×12×12 k-mesh) and 2.5 min (16×16×16 k-mesh) on 16 vCPUs (AMD EPYC).", "r²SCAN single point (10 atoms, 720 k-points, spin-polarised): 50 s on 16 vCPUs (AMD EPYC).", "Together these used 72 vCPU-minutes."]}}